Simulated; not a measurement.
{"series": "Capture at the levels of Y_Hf in polar orthorhombic HfO₂", "what_changes": "the charge", "about": "These values are gathered from the members' own records, and the series may have further members that aren't given here. A pair of members is compared in the methods that have both. The methods disagree on it if two put it in opposite orders, each by more than any stated margin, and it's otherwise too close to tell if one is within that margin. Signs are counted likewise. A percentage is null where the mean size is within the margin. Agreement between methods doesn't show that they're right.", "quantities": [{"quantity": "the level above the valence band, in eV", "methods_and_checks": ["DFT, in supercells of 120 to 224 sites, with the screened hybrid HSE06, r²SCAN with 1/ε∞ of exact exchange (DD-r²SCAN), the middle-range hybrid HISS and plain r²SCAN. Each has its own band edges and its own curves, along the line between the two charges' minima. A small v is a vacancy. HSE06's levels passed their lab check, missing 55 measured ones, mostly in Si, Ge and GaN, by 0.13 eV on average (10% of the gap), while HISS's and r²SCAN's failed it. HSE06's differences within a host missed by 0.14 eV, nearly their own mean size, its only three in oxides were about 0.4 eV too shallow, and no gate oxide or silicon nitride was checked."], "members": [{"member": "(+1/0)", "note": "Its own record has further notes. It's outside the gap in r²SCAN. The search for starts, in HSE06 or r²SCAN, met a state well under its own lowest Y_Hf(+1), at this charge or another, in which the host had rearranged further or another defect had formed. That state wasn't taken as a start. The search for starts, in HSE06 or r²SCAN, met a state well under its own lowest Y_Hf(0), at this charge or another, in which the host had rearranged further or another defect had formed. That state wasn't taken as a start.", "HSE06": 0.46, "DD-r²SCAN": 0.86, "HISS": 0.92, "r²SCAN": -0.12}, {"member": "(0/-1)", "note": "Its own record has further notes. The search for starts, in HSE06 or r²SCAN, met a state well under its own lowest Y_Hf(0), at this charge or another, in which the host had rearranged further or another defect had formed. That state wasn't taken as a start.", "HSE06": 0.6, "HISS": 1.04, "r²SCAN": 0.02}]}, {"quantity": "the mean of the two charges' relaxation energies, in eV", "methods_and_checks": ["DFT, in supercells of 120 to 224 sites, with the screened hybrid HSE06, r²SCAN with 1/ε∞ of exact exchange (DD-r²SCAN), the middle-range hybrid HISS and plain r²SCAN. Each has its own band edges and its own curves, along the line between the two charges' minima. A small v is a vacancy. These missed their lab check: 20 in HSE06, mostly in GaN, were too large by 0.17 eV on average (53% of their mean), as an offset and not a factor, though changes within a host were good to 28%."], "members": [{"member": "(+1/0)", "note": "Its own record has further notes. HSE06's, DD-r²SCAN's and r²SCAN's rest on an extended curve.", "HSE06": 1.19, "DD-r²SCAN": 1.25, "HISS": 1.35}, {"member": "(0/-1)", "note": "Its own record has further notes. HSE06's, DD-r²SCAN's and r²SCAN's rest on an extended curve.", "HSE06": 1.18, "DD-r²SCAN": 1.24, "HISS": 1.34}]}, {"quantity": "the classical barrier to capturing a hole, in eV, where the level is in the gap and the curves give one under 2.5", "methods_and_checks": ["DFT, in supercells of 120 to 224 sites, with the screened hybrid HSE06, r²SCAN with 1/ε∞ of exact exchange (DD-r²SCAN), the middle-range hybrid HISS and plain r²SCAN. Each has its own band edges and its own curves, along the line between the two charges' minima. A small v is a vacancy. These missed their lab check: half of 16 in HSE06 were 0.12 to 2.3 eV where the measured activation energy is under 0.09, so a high one doesn't show that the real capture is slow."], "members": [{"member": "(+1/0)", "note": "Its own record has further notes. HSE06's and DD-r²SCAN's rest on an extended curve.", "HSE06": 0.09, "DD-r²SCAN": 0.02, "HISS": 0.03}, {"member": "(0/-1)", "note": "Its own record has further notes. HSE06's, DD-r²SCAN's, HISS's and r²SCAN's rest on an extended curve.", "HSE06": 0.05, "DD-r²SCAN": 0.0, "HISS": 0.01}]}]}